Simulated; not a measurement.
{"formula": "C2H14N2O16P4Sc2", "space_group": "P2/c", "property": "effective masses", "method": {"name": "r²SCAN+rVV10 without spin–orbit coupling or phonons, as the bare bands' conductivity masses, averaged over each edge's carriers at 300 K", "program": "The DFT code and BoltzTraP2 26.3.1"}, "notes": ["A carrier's mass is the harmonic mean over directions.", "The distance to the next band is the least at one k-point, among the states within 0.1 eV of the edge.", "Coordinates of k are in the reciprocal axes of the conventional cell.", "The remaining notes are on the crystal's structure and ground state.", "The gap in r²SCAN+rVV10 is typically 20 to 30% too narrow, by our tests."], "caution": "Some of these results are doubtful; see the notes after them.", "structure": {"cell": {"a": 9.35, "b": 9.072, "c": 9.912, "beta": 119.68}, "sites": [["N", "4g", 0.1375, 0.2056, 0.1946], ["H", "4g", 0.0578, 0.0132, 0.6694], ["H", "4g", 0.1024, 0.1165, 0.4268], ["H", "4g", 0.1193, 0.2359, 0.0868], ["H", "4g", 0.1371, 0.2997, 0.254], ["H", "4g", 0.2527, 0.1594, 0.2524], ["H", "4g", 0.3952, 0.4098, 0.1316], ["H", "4g", 0.4629, 0.2918, 0.4934], ["Sc", "2e", 0, 0.6185, 0.25], ["Sc", "2f", 0.5, 0.8924, 0.25], ["C", "4g", 0.0125, 0.0943, 0.18], ["P", "4g", 0.234, 0.3994, 0.5633], ["P", "4g", 0.3286, 0.1556, 0.9748], ["O", "4g", 0.1167, 0.3523, 0.6189], ["O", "4g", 0.1447, 0.4405, 0.3905], ["O", "4g", 0.1641, 0.2342, 0.9112], ["O", "4g", 0.3247, 0.4608, 0.1645], ["O", "4g", 0.3433, 0.048, 0.0979], ["O", "4g", 0.3521, 0.0854, 0.8484], ["O", "4g", 0.3614, 0.2792, 0.5891], ["O", "4g", 0.4719, 0.2756, 0.0605]], "relaxed_in": "r²SCAN+rVV10", "starting_structure": "a measured one from the Crystallography Open Database"}, "values": {"electron_mass_mₑ": 15, "electron_masses_by_direction_mₑ": {"at 15° from the normal to the ab plane": 11, "along b": 17, "at 15° from a": 20}, "electron_density_of_states_mass_mₑ": 14, "effective_density_of_conduction_states_at_300_K_per_cm3": 1.2e+21, "conduction_bottom_at": "Γ", "distance_to_the_next_conduction_band_eV": 0.0, "hole_mass_mₑ": 9.0, "hole_masses_by_direction_mₑ": {"at 8° from [101]": 5.5, "along b": 7.8, "at 4° from [10−1]": 43}, "hole_density_of_states_mass_mₑ": 13, "effective_density_of_valence_states_at_300_K_per_cm3": 1.2e+21, "valence_top_at": "near k = (0.06, 0.44, −0.44)", "distance_to_the_next_valence_band_eV": 0.0}, "ground_state": {"method": "r²SCAN+rVV10", "program": "dft", "energy_above_hull_meV_per_atom": 28, "magnetic_order": "none"}, "notes_on_the_results": {"on_the_method": {"known_error": "We have no test on bands as narrow as its electrons' and holes', whose masses depend strongly on the functional, and whose real carriers often hop as small polarons."}}, "run_times": {"this_property": ["r²SCAN+rVV10 single point with band energies, 6 runs (80 atoms, 16 k-points): from 13 s (bands at 1 k-point) to 1.9 min (bands at 320 k-points) on 16 vCPUs (AMD EPYC), summing to 6.0 min.", "BoltzTraP2, band interpolation and Boltzmann transport (80 atoms, 24 bands, 439 irreducible k-points): 6 s on 4 vCPUs (Intel Xeon).", "Together these used 96 vCPU-minutes."]}}